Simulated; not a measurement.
{"material": "amorphous Ta₂Ti₂O₉ on 4H-SiC", "family": "amorphous insulators on GaN and silicon carbide", "design": {"channel": "4H-SiC", "host": "Ti", "guest": "Ta", "share": 0.5, "nitrogen": 0}, "what": "one cell of amorphous Ta₂Ti₂O₉", "formula": "Ta16Ti16O72", "method": "Quenched from the melt with the learned potential PET-MAD, which also gave the vibrations, and relaxed with its cell in r²SCAN (our DFT code). The gap with vibrations is from one snapshot, so its difference from the gap at rest is noisy. A gap is at Γ. It passes over one filled level for every 20 anions, and up to as many empty ones that are spread over fewer than ten atoms. The optical permittivity is from r²SCAN in VASP.", "check_against_measurements": {"summary": "Barriers for holes were compared with 18 photoemission values from three groups, mostly of simple oxides on GaN. A change of insulator within one group's values was 0.63 eV off, against 1.03 eV for predicting no change, but among the metal oxides alone it was hardly better than predicting no change. Barriers for electrons failed the same check (1.6 eV off, no better than no change), and oxynitrides, the interface's own dipole and the other properties are unchecked.", "properties": {"barrier for holes": {"bar": "missed, with an error in a change of 0.63 eV, where 0.5 was allowed and predicting no change gives 1.03", "least_change_taken_as_resolved": "0.65 eV"}}, "failed": {"barrier for electrons": "an error in a change of 1.63 eV, against a bar of 0.50 and 1.60 for predicting no change"}}, "known_limit": "Against 12 measured cases on GaN and SiC, ten of this method's conduction edges were within about 0.8 eV, as often high as low. MgO's was about 3 eV too low, and that of an oxide of Al and Ti 1.5 eV too high. So a change in the barrier for electrons between insulators was no better than predicting none.", "caveats": ["By our own rule, a cell is partly crystallised if its cations' strongest Bragg peak is over half a perfect crystal's. Glassy ones have 0.15 to 0.4 of it, and some lie between.", "The hybrid's gaps of these glasses can miss those of real films by about 2 eV either way. Silica's is 9.9 eV against a measured 8.9 (Afanas'ev and Stesmans, 2000), and MgO's barriers on GaN are 2.3 eV for holes and 0.1 for electrons, against a measured 1.2 and 2.8 (Supardan and colleagues, 2019)."], "quench_ps": 13.8, "partly_crystallised": false, "density_g_cm3": 5.153, "optical_permittivity_zz": 3.917, "gap_ev": {"r2scan": 3.583, "hse06": 4.743, "dielectric_dependent_pbe0": 5.559, "dielectric_dependent_pbe0_with_vibrations": 5.487}, "cations": {"Ta": {"anions_around": 5.562, "median_bond_angstrom": 1.929}, "Ti": {"anions_around": 5.188, "median_bond_angstrom": 1.877}}, "largest_force_left_ev_angstrom": 0.045, "structure_from_learned_potential": {"lattice_angstrom": [[11.61, 0.0, 0.0], [0.0, 11.61, 0.0], [0.0, 0.0, 11.61]], "sites_fractional": [["Ta", 0.1832, 0.6833, 0.9975], ["O", 0.9988, 0.459, 0.7488], ["O", 0.965, 0.3148, 0.311], ["Ta", 0.3607, 0.4892, 0.8347], ["O", 0.0768, 0.2411, 0.9629], ["O", 0.815, 0.1594, 0.3781], ["O", 0.6796, 0.8421, 0.7507], ["O", 0.0249, 0.1128, 0.2664], ["O", 0.5921, 0.6834, 0.6116], ["O", 0.8532, 0.4662, 0.4467], ["O", 0.5207, 0.8595, 0.3824], ["O", 0.8378, 0.2854, 0.6681], ["O", 0.7907, 0.894, 0.9827], ["O", 0.19, 0.9362, 0.1759], ["Ti", 0.5386, 0.3452, 0.6281], ["Ta", 0.8127, 0.8945, 0.8251], ["O", 0.8729, 0.5741, 0.6288], ["O", 0.9116, 0.7855, 0.5423], ["Ta", 0.3343, 0.914, 0.837], ["Ti", 0.5971, 0.2348, 0.2587], ["O", 0.6964, 0.3588, 0.2729], ["Ta", 0.6612, 0.4461, 0.8777], ["Ti", 0.869, 0.1623, 0.2295], ["O", 0.043, 0.347, 0.5234], ["O", 0.0997, 0.9248, 0.6065], ["O", 0.7109, 0.1317, 0.179], ["O", 0.8192, 0.4452, 0.9404], ["Ti", 0.9882, 0.6321, 0.7533], ["O", 0.0698, 0.6445, 0.8954], ["O", 0.8686, 0.0032, 0.1749], ["O", 0.5384, 0.6471, 0.3332], ["O", 0.0491, 0.0207, 0.0358], ["Ti", 0.075, 0.237, 0.407], ["Ta", 0.4835, 0.0943, 0.6144], ["O", 0.058, 0.1176, 0.4955], ["O", 0.6665, 0.2806, 0.8946], ["O", 0.0043, 0.6621, 0.3889], ["O", 0.4732, 0.8328, 0.8565], ["Ti", 0.2144, 0.0253, 0.0457], ["Ta", 0.5699, 0.7202, 0.7726], ["O", 0.956, 0.9817, 0.7933], ["Ta", 0.7398, 0.037, 0.4655], ["Ti", 0.9305, 0.3427, 0.9898], ["Ti", 0.4717, 0.0049, 0.3543], ["O", 0.2217, 0.2443, 0.3545], ["O", 0.6092, 0.205, 0.6795], ["Ta", 0.3335, 0.2446, 0.2373], ["O", 0.0598, 0.8946, 0.3662], ["O", 0.3986, 0.0268, 0.4913], ["Ti", 0.002, 0.6631, 0.2295], ["Ti", 0.4869, 0.0609, 0.0848], ["Ta", 0.8455, 0.419, 0.2934], ["Ti", 0.1862, 0.339, 0.0338], ["O", 0.3835, 0.5992, 0.5363], ["O", 0.5734, 0.4424, 0.5035], ["O", 0.6125, 0.026, 0.001], ["O", 0.6562, 0.6247, 0.8627], ["O", 0.8882, 0.5503, 0.2113], ["O", 0.2832, 0.8103, 0.7275], ["O", 0.3726, 0.996, 0.9973], ["O", 0.6952, 0.8083, 0.1794], ["O", 0.0676, 0.1578, 0.7254], ["O", 0.556, 0.9714, 0.1957], ["O", 0.1374, 0.6495, 0.1515], ["O", 0.8698, 0.2935, 0.1267], ["O", 0.0887, 0.6848, 0.649], ["O", 0.0561, 0.4295, 0.0441], ["Ti", 0.0078, 0.0483, 0.6268], ["O", 0.2307, 0.8327, 0.9621], ["O", 0.5936, 0.1149, 0.3762], ["O", 0.4975, 0.2158, 0.1278], ["O", 0.4023, 0.0343, 0.7416], ["O", 0.3084, 0.5968, 0.9653], ["O", 0.2257, 0.7423, 0.502], ["O", 0.2695, 0.3756, 0.9102], ["O", 0.437, 0.2388, 0.5618], ["O", 0.2386, 0.5416, 0.7298], ["O", 0.5059, 0.466, 0.9237], ["O", 0.7458, 0.9084, 0.3787], ["O", 0.2789, 0.3766, 0.1607], ["O", 0.9652, 0.801, 0.1777], ["O", 0.8941, 0.7532, 0.794], ["Ta", 0.0373, 0.1061, 0.8764], ["Ti", 0.2765, 0.6664, 0.645], ["O", 0.7287, 0.6759, 0.4204], ["O", 0.4631, 0.2976, 0.3197], ["O", 0.6174, 0.0078, 0.5708], ["O", 0.7463, 0.0499, 0.796], ["Ta", 0.0341, 0.9531, 0.2151], ["O", 0.3748, 0.0737, 0.2462], ["Ta", 0.9257, 0.4074, 0.6173], ["Ta", 0.079, 0.8023, 0.5044], ["Ti", 0.7479, 0.2005, 0.7871], ["Ta", 0.5326, 0.5964, 0.4867], ["O", 0.8892, 0.2041, 0.888], ["O", 0.8571, 0.0292, 0.5764], ["O", 0.2432, 0.1757, 0.0953], ["O", 0.1966, 0.0357, 0.8763], ["Ta", 0.712, 0.9613, 0.1178], ["O", 0.4256, 0.6356, 0.7574], ["O", 0.4269, 0.3943, 0.7201], ["Ti", 0.8651, 0.6519, 0.4872], ["Ti", 0.64, 0.7766, 0.3242], ["O", 0.6566, 0.4323, 0.7217]]}, "structure_after_r2scan": {"lattice_angstrom": [[11.885, 0.119, -0.04], [0.119, 11.457, 0.425], [-0.04, 0.425, 11.406]], "sites_fractional": [["Ta", 0.1795, 0.6715, 0.0033], ["O", 0.9818, 0.4419, 0.7731], ["O", 0.9985, 0.336, 0.3152], ["Ta", 0.3664, 0.4884, 0.8391], ["O", 0.0808, 0.2356, 0.9548], ["O", 0.8196, 0.1766, 0.3613], ["O", 0.6697, 0.8546, 0.7563], ["O", 0.0139, 0.1034, 0.2432], ["O", 0.598, 0.6865, 0.6252], ["O", 0.8479, 0.4493, 0.4485], ["O", 0.5244, 0.8516, 0.4197], ["O", 0.8374, 0.2782, 0.6627], ["O", 0.7897, 0.8886, 0.9772], ["O", 0.1878, 0.9285, 0.1808], ["Ti", 0.5402, 0.3599, 0.6269], ["Ta", 0.8092, 0.8958, 0.8191], ["O", 0.8635, 0.5651, 0.6309], ["O", 0.8919, 0.7842, 0.5345], ["Ta", 0.3332, 0.9146, 0.841], ["Ti", 0.6002, 0.2389, 0.2375], ["O", 0.7007, 0.3587, 0.2508], ["Ta", 0.6626, 0.4435, 0.8873], ["Ti", 0.8658, 0.1517, 0.2086], ["O", 0.0576, 0.3676, 0.5432], ["O", 0.0817, 0.9203, 0.6014], ["O", 0.7074, 0.1256, 0.1665], ["O", 0.8209, 0.4504, 0.9392], ["Ti", 0.9713, 0.6225, 0.7692], ["O", 0.0643, 0.6482, 0.9013], ["O", 0.8685, 0.9971, 0.1516], ["O", 0.5364, 0.6666, 0.3143], ["O", 0.0536, 0.0076, 0.0267], ["Ti", 0.0952, 0.2699, 0.4256], ["Ta", 0.4939, 0.1064, 0.6247], ["O", 0.0431, 0.1357, 0.4819], ["O", 0.6764, 0.2767, 0.9161], ["O", 0.9916, 0.6541, 0.3962], ["O", 0.4686, 0.8289, 0.8676], ["Ti", 0.2171, 0.0215, 0.0476], ["Ta", 0.5699, 0.7261, 0.7819], ["O", 0.9531, 0.9825, 0.7935], ["Ta", 0.7424, 0.05, 0.4549], ["Ti", 0.9408, 0.3478, 0.9737], ["Ti", 0.4834, 0.0017, 0.3774], ["O", 0.2363, 0.2448, 0.3616], ["O", 0.6064, 0.2143, 0.6938], ["Ta", 0.3374, 0.2389, 0.2368], ["O", 0.044, 0.8861, 0.3637], ["O", 0.4073, 0.0383, 0.5048], ["Ti", 0.9987, 0.6508, 0.2334], ["Ti", 0.4835, 0.044, 0.098], ["Ta", 0.851, 0.4019, 0.295], ["Ti", 0.1903, 0.3298, 0.0219], ["O", 0.398, 0.6305, 0.533], ["O", 0.5773, 0.4673, 0.502], ["O", 0.6009, 0.0127, 0.0034], ["O", 0.6527, 0.6234, 0.8787], ["O", 0.884, 0.5427, 0.214], ["O", 0.2859, 0.8243, 0.7236], ["O", 0.3702, 0.9871, 0.0094], ["O", 0.713, 0.7966, 0.1754], ["O", 0.0655, 0.1577, 0.7139], ["O", 0.5664, 0.9451, 0.2129], ["O", 0.1342, 0.6323, 0.161], ["O", 0.8857, 0.2941, 0.1264], ["O", 0.0545, 0.6767, 0.6558], ["O", 0.0626, 0.4275, 0.0263], ["Ti", 0.0014, 0.0525, 0.6176], ["O", 0.2349, 0.8204, 0.9657], ["O", 0.5979, 0.1238, 0.3657], ["O", 0.493, 0.2023, 0.1149], ["O", 0.4094, 0.0415, 0.7514], ["O", 0.2968, 0.5763, 0.9688], ["O", 0.2076, 0.7363, 0.5118], ["O", 0.277, 0.3596, 0.8967], ["O", 0.4495, 0.2533, 0.5565], ["O", 0.2459, 0.5542, 0.7262], ["O", 0.5056, 0.455, 0.9278], ["O", 0.7442, 0.9259, 0.3678], ["O", 0.2791, 0.3705, 0.1476], ["O", 0.9662, 0.791, 0.171], ["O", 0.8769, 0.7466, 0.7953], ["Ta", 0.0362, 0.1039, 0.8704], ["Ti", 0.2954, 0.6793, 0.6447], ["O", 0.7107, 0.6854, 0.425], ["O", 0.4676, 0.3021, 0.2978], ["O", 0.6233, 0.0258, 0.5668], ["O", 0.7468, 0.0579, 0.7982], ["Ta", 0.0305, 0.9459, 0.204], ["O", 0.3868, 0.0629, 0.257], ["Ta", 0.9263, 0.4046, 0.6257], ["Ta", 0.0608, 0.7934, 0.5098], ["Ti", 0.7471, 0.2089, 0.794], ["Ta", 0.544, 0.6261, 0.4827], ["O", 0.8942, 0.2046, 0.8873], ["O", 0.8547, 0.0281, 0.5728], ["O", 0.2437, 0.1681, 0.0995], ["O", 0.1999, 0.0352, 0.8741], ["Ta", 0.7148, 0.9541, 0.1123], ["O", 0.4286, 0.641, 0.7657], ["O", 0.4293, 0.4082, 0.7125], ["Ti", 0.8507, 0.6515, 0.4859], ["Ti", 0.6288, 0.7914, 0.3096], ["O", 0.6613, 0.4306, 0.7303]]}, "run_times": ["r²SCAN and HSE06 on the channel's crystal in our DFT code (8 atoms): 8 s on 16 vCPUs (Intel Xeon).", "melt, quench and vibrations of the glass with PET-MAD, 6 runs (104 atoms): 1,567 to 2,513 s each on 4 vCPUs (AMD EPYC).", "r²SCAN relaxation of the glass in our DFT code, 6 runs (104 atoms): 155 to 322 s each on 16 vCPUs (AMD EPYC, Intel Xeon).", "levels of the glass in our DFT code, once with HSE06 and twice with dielectric-dependent PBE0, 6 runs (104 atoms): 269 to 443 s each on 16 vCPUs (AMD EPYC, Intel Xeon).", "melt and quench of the insulator on the channel with PET-MAD, 10 runs (271 atoms): 1,381 to 6,287 s each on 16 vCPUs (AMD EPYC).", "r²SCAN relaxation of the stack in our DFT code, 10 runs (367 atoms): 197 to 466 s each on 16 vCPUs (AMD EPYC, Intel Xeon)."]}